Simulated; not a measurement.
{"formula": "RbHg2UI6", "space_group": "R-3", "property": "magnetic ground state among collinear orders", "method": {"name": "r²SCAN+U (U = 1 eV on uranium)", "program": "dft", "known_error": "On oxides and halides of Ce and uranium we have tested it on only two measured magnets, which are too few to give its error."}, "notes": ["The moments are spins alone, and a site's is that within a sphere whose radius is about 0.4 of its atom's shortest bond.", "The values with spin–orbit coupling rest on a further run, with no atom moved and the spins started along c. All the others leave it out. A small change in an actinide's spin doesn't show that the coupling matters little.", "The moments on uranium are the spins alone, without the orbital moment, which opposes the spin and is usually as large or larger. The real moments on uranium, and their order, may be quite different, or they may vanish.", "In our tests on UO₂, CeO₂ and CeF₃, the gap in r²SCAN+U was about 1 to 3 eV too narrow (against the measured gaps in Chen and Kaltsoyannis, J. Phys. Chem. C 126, 11426, 2022; Lukens et al., Chemical Science, 2023; and Itoh et al., Journal of Luminescence, 2009)."], "caution": "Some of these results are doubtful; see the notes after them.", "structure": {"cell": {"a": 9.607, "c": 17.904}, "sites": [["Rb", "3a", 0, 0, 0], ["Hg", "6c", 0, 0, 0.2134], ["U", "3b", 0, 0, 0.5], ["I", "18f", 0.0282, 0.2634, 0.5938]], "relaxed_in": "r²SCAN+U (U = 1 eV on uranium)", "starting_structure": "a calculated one from the Alexandria database"}, "values": {"magnetic_order": "antiferromagnetic", "kind_of_order_is_decided_in_this_method": true, "net_moment_μB_per_formula_unit": 0.0, "site_moments_μB": {"U": [1.58, -1.58], "I": [0.08, -0.08]}, "with_spin_orbit": {"sizes_of_spin_moments_μB": {"U": 1.42}}, "without_it_on_the_same_k_points": {"sizes_of_spin_moments_μB": {"U": 1.58}}, "list_of_orders": [{"order": "the ground state's order (spins opposed in 2/3 of the U–U pairs at 8.15 Å)", "energy_meV_per_magnetic_atom": -2.4}, {"order": "spins opposed in all of the U–U pairs at 8.15 Å", "energy_meV_per_magnetic_atom": -2.1}, {"order": "spins opposed in 1/3 of the U–U pairs at 8.15 Å", "energy_meV_per_magnetic_atom": -1.8}, {"order": "parallel spins", "energy_meV_per_magnetic_atom": 0}]}, "ground_state": {"method": "r²SCAN+U", "program": "dft", "energy_above_hull_meV_per_atom": 178}, "notes_on_the_results": {"notes": ["By their coarse meshes of k-points, the list's energies can be several meV off.", "Spins are opposed in 2/3 of the U–U pairs at 8.15 Å and in 2/3 at 9.61 Å. The spins form alternating (012) layers, 6.1 Å apart. With its spins parallel, the net moment is 1.00 μB per formula unit, which counts the spin outside the spheres too.", "This is the lowest state found from five collinear starts. The list's distances and energies, per U, are from rougher runs with fewer k-points, on the structure relaxed from parallel spins. With the full k-points, and relaxed only where that promised a gain, this state lies 1.9 meV per U below parallel spins. Relaxing this order promised next to no gain, so its structure is the one to which the parallel start relaxed. The list leaves out the state without moments, which lies at +1001.", "The electrons with a U may settle in several states, and this is the lowest that a search found in this cell."]}}